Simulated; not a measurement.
{"formula": "Er2OS2", "space_group": "P2_1/c", "property": "elastic stiffness", "method": {"name": "r²SCAN, from the stresses under strains of about 1% with the atoms relaxed, at 0 K", "program": "our DFT code", "known_error": "In our tests of r²SCAN on semiconductors and insulators without moments, the bulk modulus was typically 6% from the measured one (167 crystals), and the shear modulus 4%, mostly too high (57)."}, "notes": ["The constants are the independent ones, in Voigt's notation, with x along a and y in the plane of a and b.", "The first three moduli are a polycrystal's, as Hill's means of Reuss's and Voigt's bounds, and they give the sound speeds and the Debye temperature. The hydrostatic bulk modulus is a single crystal's, in the limit of zero pressure. The minimum conductivity is Cahill's estimate of what vibrations alone would carry in the same solid fully disordered, at high temperature, and isn't the crystal's.", "An elastically stable crystal can still have unstable vibrations.", "With 4f held in the core, any softening from those electrons' order or their response to a strain is left out. In our tests on 19 such crystals of trivalent lanthanides, eight of them elements, the bulk modulus was typically 4% from the measured one.", "The remaining notes are on the crystal's structure and ground state.", "Er is calculated as trivalent, with its 4f electrons held in the core, so their moment and levels are left out. Its PAW file is pslibrary's, regenerated with an added f projector that was set by agreement with VASP.", "The gap in r²SCAN is usually too narrow, but the 4f levels that are left out, above all Pr's and Tb's, can really lie inside a wide gap, and make the real one narrower still."], "structure": {"cell": {"a": 8.181, "b": 6.801, "c": 6.789, "beta": 99.55}, "sites": [["Er", "4e", 0.0753, 0.1453, 0.3236], ["Er", "4e", 0.3608, 0.5534, 0.2501], ["O", "4e", 0.1164, 0.087, 0.6499], ["S", "4e", 0.1809, 0.6321, 0.5786], ["S", "4e", 0.4242, 0.2227, 0.4694]], "relaxed_in": "r²SCAN", "starting_structure": "a calculated one from the Materials Project"}, "values": {"bulk_modulus_GPa": 103, "shear_modulus_GPa": 49.6, "young_modulus_GPa": 128, "poisson_ratio": 0.29, "elastically_stable": true, "elastic_constants_GPa": {"C11": 161, "C12": 72.1, "C13": 60.2, "C22": 174, "C23": 87.7, "C33": 163, "C44": 55.3, "C55": 42.7, "C66": 62.8, "C15": -13.5, "C25": -2.0, "C35": -7.9, "C46": -0.8}, "density_g_per_cm3": 7.39, "hydrostatic_bulk_modulus_GPa": 101, "bulk_modulus_bounds_GPa": [101, 104], "shear_modulus_bounds_GPa": [48.6, 50.7], "universal_anisotropy_index": 0.24, "bulk_over_shear_modulus": 2.07, "young_moduli_along_x_y_z_GPa": [123, 115, 114], "linear_compressibilities_along_x_y_z_per_TPa": [4.04, 2.35, 3.47], "longitudinal_sound_speed_km_per_s": 4.78, "transverse_sound_speed_km_per_s": 2.59, "mean_sound_speed_km_per_s": 2.89, "debye_temperature_K": 325, "minimum_lattice_thermal_conductivity_W_per_m_K": 0.79}, "ground_state": {"method": "r²SCAN", "program": "our DFT code", "energy_above_hull_meV_per_atom": 16, "magnetic_order_without_4f_moments": "none"}, "run_times": {"this_property": ["Our DFT code, r²SCAN relaxation in a fixed cell for the elastic constants, 9 runs (20 atoms, 54 k-points): from 15 s (4 steps) to 52 s (5 steps) on 16 vCPUs, summing to 3.9 min."]}}